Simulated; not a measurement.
{"title": "Diffusion of Zr through Re, by vacancies", "series": ["Guests in Re, on the host's site", "Zr in elemental metals, on the host's site"], "method": "Plane-wave PAW DFT in our DFT code, in a neutral periodic cell of the ideal crystal, of fixed size, at 0 K, with no zero-point energy or spin–orbit coupling. The learned potential PET-OMat-S 1.0 proposed starting structures, and gives none of the values. r²SCAN relaxed them with quicker settings: a 2×2×2 k-mesh, a smearing of 0.2 eV, coarser grids, larger cores for a host's late metals, and plane waves that fade out around 390 eV. r²SCAN's energies are single points at those structures, on a 6×6×5 mesh (interpolated from a coarser one) with that cutoff at 450 eV and a search for lower electronic and magnetic states, and are extrapolated from a smearing of 0.1 eV to none. PBEsol, RPBE and optB86b-vdW gave single points on the coarse mesh, with spin only where r²SCAN has moments and with those structures stretched to each one's own lattice, and take r²SCAN's correction for the mesh.", "search": "The potential found 7 forms and tried 40 paths between them. r²SCAN then made 10 relaxations, screened the saddles that could matter by single points, and made 9 climbing-image elastic bands, from bent starts. No saddle's vibrations were calculated. The search allows one vacancy, within 5.0 Å of the guest, and at most one host atom on a wrong site, so it leaves out clusters of vacancies. This is diffusion through the perfect lattice, while in a real film grain boundaries are often much faster.", "definitions": "The migration barrier is the highest saddle of the lowest path found on which the guest can travel without end, over the defect's lowest form. The pair has to travel as a whole, so the vacancy must also get round the guest, or leave it and come back. A binding energy is positive where the two attract. The activation energies are the highest saddle over the lone guest on its site, with and without the cost of making the vacancy, and hold at low temperature while few guests are paired. But where a vacancy costs less than the binding energy, most guests on these sites are paired in equilibrium, so the one with equilibrium vacancies counts from the pair, and equals the migration barrier. Clusters aren't allowed for. A guest that prefers another sort of site has to pay that difference too. A removed host atom joins the host. A relaxation volume is by how much the defect would swell the crystal at a fixed shape (which the bulk modulus also assumes), and directions are on the conventional cell's three axes.", "known_errors": "Against measurements, the main method's activation energies were 7% off on average (0.23 eV, and at worst 32% too low, for Pt in Pt) for self-diffusion in 9 metals, and 6% off on average (0.22 eV, and at worst 17% too high, for Al in Zr) for 14 solutes in Ni, W, Ti and Zr. Differences between guests in one host were off by 0.28 eV, which is 74% of their mean size, and 10 of the 11 over 0.3 eV had the right sign. That misses our mark for the differences. The barrier wasn't checked apart from the other terms. In tests, a final mesh 1.6 times as dense moved 9 barriers by 0.01 eV on average (0.4% of their size, and 0.03 eV at most), and 21 vacancies' formation energies by 0.03 eV on average (1.4% of their size, and 0.13 eV at most). Cells of twice the size moved 14 barriers by 0.09 eV on average (3.0% of their size, and 0.39 eV at most), and 12 vacancies' formation energies by 0.07 eV on average (2.3% of their size, and 0.29 eV at most). VASP in our DFT code's place moved 7 barriers by 0.01 eV on average (0.3% of their size, and 0.02 eV at most), and 4 vacancies' formation energies by 0.01 eV on average (0.3% of their size, and 0.02 eV at most). The search can miss a lower path or form. Of 53 routes that a test searched again, twice as hard and with other potentials, 4 ended with a saddle or a resting form over 0.1 eV lower, and 2 with one that much higher, by up to 23% of the barrier. Binding energies are less sure in proportion. The denser mesh moved 7 of them by 0.03 eV on average (9% of their size, and 0.06 eV at most), and the larger cells moved 10 by 0.04 eV (10%, and 0.14 eV at most).", "host": {"name": "Re", "structure": "hexagonal close-packed", "space_group": "P6_3/mmc (194)", "r²SCAN lattice constants, Å": [2.759, 2.759, 4.46], "r²SCAN bulk modulus, GPa": 387, "supercell": "96 sites, at least 11.04 Å from their images"}, "values": {"migration barrier, eV": {"r²SCAN": 1.82, "PBEsol": 1.84, "RPBE": 1.7, "optB86b-vdW": 1.76}, "vacancy's formation energy, eV": {"r²SCAN": 3.25, "PBEsol": 3.49, "RPBE": 3.13, "optB86b-vdW": 3.33}, "activation energy with equilibrium vacancies, eV": {"r²SCAN": 4.29, "PBEsol": 4.63, "RPBE": 4.14, "optB86b-vdW": 4.45}, "binding energy of the lowest pair, eV": {"r²SCAN": 0.78, "PBEsol": 0.71, "RPBE": 0.68, "optB86b-vdW": 0.64}, "activation energy at a fixed concentration of vacancies, eV": {"r²SCAN": 1.03, "PBEsol": 1.14, "RPBE": 1.02, "optB86b-vdW": 1.12}, "r²SCAN binding energy of a pair 4.77 Å apart, partly with the quicker settings, eV": 0.15, "the path's highest hop that moves the guest": {"in which": "an atom of Re moves 2.59 Å and the guest moves 1.46 Å", "its top over the lowest pair, eV": {"r²SCAN": 1.82, "PBEsol": 1.84, "RPBE": 1.7, "optB86b-vdW": 1.76}}, "directions": "That barrier is for travel within the (0 0 1) plane or any equivalent. A vacancy that goes further than 5.0 Å from the guest wasn't tried, and might open more directions at that barrier.", "migration barrier in all three dimensions (an upper bound), eV": {"r²SCAN": 1.87, "PBEsol": 1.92, "RPBE": 1.75, "optB86b-vdW": 1.83}, "agreement": "r²SCAN, PBEsol, RPBE and optB86b-vdW put the migration barrier from 1.70 to 1.84 eV, a spread of 8% of r²SCAN's value."}, "rates": {"about": "Each is log₁₀ of a rate in s⁻¹, as ν exp(−E/kT) with that functional's energy. ν is 2.5 THz, the frequency in a sine-shaped well of the limiting hop's r²SCAN height, length and mass. That leaves out the entropy and the number of equivalent hops, which can add two or more decades, and an error of 0.1 eV is 0.75 decades at 400 °C.", "one pair's passages over the highest saddle": {"100 °C": {"r²SCAN": -12.1, "PBEsol": -12.5, "RPBE": -10.5, "optB86b-vdW": -11.3}, "400 °C": {"r²SCAN": -1.2, "PBEsol": -1.4, "RPBE": -0.3, "optB86b-vdW": -0.8}, "800 °C": {"r²SCAN": 3.9, "PBEsol": 3.7, "RPBE": 4.4, "optB86b-vdW": 4.1}}, "one guest atom's, with equilibrium vacancies": {"100 °C": {"r²SCAN": -45.5, "PBEsol": -50.1, "RPBE": -43.6, "optB86b-vdW": -47.8}, "400 °C": {"r²SCAN": -19.7, "PBEsol": -22.3, "RPBE": -18.6, "optB86b-vdW": -20.9}, "800 °C": {"r²SCAN": -7.7, "PBEsol": -9.3, "RPBE": -7.1, "optB86b-vdW": -8.5}}}, "the lowest form, in r²SCAN": {"form": "The guest lies off the sites, 1.37 Å from the nearest. Empty sites: Re (1.4 Å from the guest), Re (1.4 Å from the guest).", "guest's nearest atoms' distances, Å": {"Re": [2.6, 2.6, 2.6, 2.6, 3.07, 3.07, 3.07, 3.07]}, "guest's Bader charge, e": 1.36, "guest's Bader volume, Å³": 13.4, "guest's moment, μB": 0.0, "relaxation volume, Å³": 1.0, "atoms around the guest (x y z from it, Å)": "Re -0.77 -2.15 -1.24; Re 0.77 2.15 1.24; Re -2.25 0.41 -1.25; Re 2.25 -0.41 1.25; Re -0.68 2.78 -1.11; Re -2.06 1.99 1.11; Re 2.07 -1.99 -1.11; Re 0.69 -2.78 1.11; Re 0.69 0.39 3.32; Re -0.69 -0.39 -3.32"}, "the highest saddle, in r²SCAN": {"on a hop in which": "an atom of Re moves 2.59 Å and the guest moves 1.46 Å", "guest's nearest atoms' distances, Å": {"Re": [2.72, 2.72, 2.82, 2.83, 2.83, 2.84, 2.88, 2.95, 2.95, 2.95, 2.96, 3.24]}, "guest's Bader charge, e": 1.49, "guest's Bader volume, Å³": 12.2, "guest's moment, μB": 0.0, "relaxation volume, Å³": 3.2, "atoms around the guest (x y z from it, Å)": "Re -1.31 -2.38 -0.11; Re -2.72 0.07 -0.12; Re 1.58 -2.34 -0.09; Re 1.68 -0.68 2.17; Re -1.24 2.55 -0.09; Re 0.25 1.81 2.17; Re -1.27 -0.71 -2.48; Re 2.94 0.10 -0.13; Re 1.55 -0.70 -2.41; Re 1.55 2.51 -0.13; Re 0.15 1.71 -2.41; Re -0.61 -0.34 3.17"}, "path": {"about": "Energies here are r²SCAN's with the quicker settings, over form A, which is the lowest with the final ones. These hops can be repeated without end, and each round advances the guest by 1.38 Å along [1 1 0] on average.", "forms": {"A": {"energy, eV": 0.0, "form": "The guest lies off the sites, 1.37 Å from the nearest. Empty sites: Re (1.4 Å from the guest), Re (1.4 Å from the guest)."}, "B": {"energy, eV": 0.48, "form": "The guest is on a site of Re, 0.1 Å from its centre. Empty site: Re (4.6 Å from the guest)."}}, "hops": [{"from": "A", "to": "B", "in which": "an atom of Re moves 2.59 Å and the guest moves 1.46 Å", "top, eV": 1.85}, {"from": "B", "to": "A", "in which": "an atom of Re moves 2.59 Å and the guest moves 1.46 Å", "top, eV": 1.85}]}, "run_times": ["r²SCAN relaxation of the perfect supercell, in our DFT code (96 atoms): 49 s on 16 vCPUs (AMD EPYC).", "r²SCAN single points at the full cutoff, on the fine mesh with a search for lower electronic states, and on the coarse mesh, in our DFT code, 2 runs (95 to 96 atoms): 520 to 532 s each on 16 vCPUs (AMD EPYC).", "single points in PBEsol, RPBE, optB86b-vdW, in our DFT code, 2 runs (95 to 96 atoms): 114 to 126 s each on 8 vCPUs (AMD EPYC).", "relaxations of a reference crystal or molecule in each functional, in our DFT code, 4 runs (2 atoms): 7 to 15 s each on 8 vCPUs (AMD EPYC).", "a search for forms and paths with the learned potential PET-OMat-S 1.0, which only proposes structures (95 atoms): 421 s on 8 vCPUs (AMD EPYC).", "a stretch of the search for the lowest path, which is many r²SCAN relaxations and elastic bands, in our DFT code (95 atoms): 148 s on one H100.", "r²SCAN single points at the full cutoff, on the fine mesh with a search for lower electronic states, and on the coarse mesh, in our DFT code, 6 runs (95 to 96 atoms): 33 to 45 s each on one H100.", "single points in PBEsol, RPBE, optB86b-vdW, in our DFT code, 2 runs (95 to 96 atoms): 14 to 44 s each on one H100.", "a search for single sites' forms with the learned potential PET-OMat-S 1.0, which only proposes structures, 2 runs (95 to 96 atoms): 55 to 129 s each on 4 vCPUs (AMD EPYC).", "r²SCAN relaxations of one site, in our DFT code, 2 runs (95 to 96 atoms): 41 to 87 s each on 8 vCPUs (AMD EPYC, AMD EPYC 9755)."]}